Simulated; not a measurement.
{"formula": "NbNi2Ir", "space_group": "Pmmn", "property": "optical response and colour of a metal", "method": {"name": "r²SCAN", "program": "dft", "known_error": "In our tests on 21 metals, its reflectance near 633 nm missed the measured one by 4 percentage points in the median, but by 19 to 28 in copper, TiN and AuAl₂, and in an earlier test by 38 in VN."}, "notes": ["The spectrum is that of independent particles, without local fields or spin–orbit coupling. The free electrons' damping isn't calculated, but taken as 0.1 eV. The transitions between bands are smeared by 0.1 eV, and their lifetimes, which would smooth peaks and dips, are left out.", "A reflectance is a flat surface's at normal incidence, and the colour is that of its mirror reflection in daylight. They and ε are means over polarisations. The film is free-standing and has that mean ε, and the sunlight is AM1.5G. The sphere is far smaller than the wavelength, and a value for a range is a mean over photon energy. The dip is the lowest clear local minimum from 390 to 750 nm, and its place is only rough.", "The lowest plasmon is taken as the first energy at which ε₁ rises through zero with an ε₂ under 2, or under 5 if that zero is sharp. The strongest peak of energy loss can lie far higher. Over 8 eV ε₁ often grazes zero, so the plasmon can be many eV wide, and another zero could have counted. Its energy hasn't been tested against measurement."], "caution": "The crystal's structure or ground state is in some doubt; see the notes after the results.", "values": {"unscreened_plasma_energy_of_free_electrons_eV": 2.48, "least_unscreened_plasma_energy_over_polarisations_eV": 2.43, "polarisation_of_plasmon_and_onset": "none, as they are those of the mean ε", "lowest_plasmon_eV": 15.06, "interband_onset_eV": null, "reflectance_percent": {"450 nm": 63, "550 nm": 59, "633 nm": 59, "650 nm": 60}, "permittivity_at_633_nm": {"ε1": 8.1, "ε2": 34}, "dip_in_reflectance": {"wavelength_nm": 540, "reflectance_percent": 59}, "interband_ε2": {"0.5 eV": 82, "0.75 eV": 58, "1 eV": 48, "1.25 eV": 48, "1.5 eV": 45, "2 eV": 34, "3 eV": 27, "5 eV": 9.3}, "colour_CIELAB": {"L*": 82, "a*": 1, "b*": -3, "C*": 3}, "sunlight_absorbed_by_an_opaque_piece_percent": 38, "daylight_through_a_10_nm_film_percent": 11, "width_of_hyperbolic_range_eV": 0.0, "absorption_of_a_small_sphere_in_water_um2_per_um3": {"400 to 700 nm": 7.9, "700 to 1350 nm": 2.8}, "mean_interband_ε2_from_800_to_2500_nm": 54}, "structure": {"origin_choice": 2, "cell": {"a": 4.266, "b": 5.309, "c": 4.618}, "sites": [["Nb", "2a", 0.25, 0.25, 0.1593], ["Ni", "4e", 0.25, 0.0013, 0.6571], ["Ir", "2b", 0.25, 0.75, 0.1851]], "relaxed_in": "r²SCAN", "starting_structure": "a calculated one from the Alexandria database"}, "ground_state": {"method": "r²SCAN", "program": "dft", "energy_above_hull_meV_per_atom": 28, "magnetic_order": "none"}, "notes_on_the_results": {"notes": ["The free electrons' plasma energy is 2.48 eV (2.5 along a, 2.5 along b and 2.4 along c). The mean ε₁ first rises through zero at 0.21 eV, but with an ε₂ of 129 that is too damped to count as a plasmon. The lowest zero that is sharp, or has little loss, is the plasmon at 15.06 eV.", "The mean ε₂ of the transitions between bands is already over 1 at 0.3 eV, the lowest energy that is looked at, so no onset is given. A clear window, in which it stays under 1 just above the plasmon, is looked for only where the plasmon lies under 5 eV.", "At 633 nm, depending on the polarisation, it reflects 58% along a, 61% along b and 59% along c, a contrast of 2 points by the unrounded values.", "The absorption of a small sphere of it in water has no strong, clear peak between 0.5 and 5 eV, but rises to 47 μm² per μm³ by 5 eV. The sphere's plasmon needs ε₁ near −3.5 and a small ε₂.", "From 2.46 eV to 2.99 eV, ε₁ is negative for one polarisation and positive for another, and that is the widest of several such stretches. But to count as hyperbolic it has to be larger in size than ε₂ in both, and no such range is 0.05 eV wide. Within that stretch it comes nearest at 2.62 eV, where ε is 7.8 + 30i along a, −3.2 + 36i along b and −11 + 39i along c.", "The remaining notes are on the crystal's structure and ground state.", "The crystal lies 28 meV per atom above another structure of this formula, one from OQMD in space group Cmcm."]}, "run_times": {"this_property": ["r²SCAN single point with independent-particle optics (8 atoms, 560 k-points, 280-point k-mesh for the optics, 141 bands, k·p interpolation between the k-points): 2.8 min on 4 vCPUs (AMD EPYC)."]}}